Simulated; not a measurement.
{"material": "HfO2 with Y on 12.5% of the cation sites and compensating vacancies on 3.12% of the O sites, with the dopants in quasi-random arrangement 3, stress-free", "wanted": "its permittivity, stiffness and piezoelectric constants", "series": ["HfO2 with 4 Y on cation sites and 2 anion vacancies, in a cell of 32 formula units, stress-free: the dopants' arrangement changes", "HfO2 with 4 X on cation sites and 2 anion vacancies, in a cell of 32 formula units, with the dopants in quasi-random arrangement 3, stress-free: the element X changes", "HfO2 with 2n Y on cation sites and n anion vacancies, in a cell of 32 formula units, with the dopants in quasi-random arrangement 3, stress-free: the number n changes"], "method": "Plane-wave PAW DFT in our DFT code, at 0 K, in a neutral periodic cell of 32 formula units, Hf28Y4O62, with a smooth cutoff centred at 570 eV (510 in HSE06). Structures were searched with the learned potential PET-MAD, and relaxed on the forces of r²SCAN+rVV10. The cations are in one fixed quasi-random arrangement. Vacancies and guest anions are on the lowest sites that a search of each stress-free phase found. The search for the tetragonal phase leans against forms in which Hf and Zr lose their eighth bond, so such a form can lie lower. The cell's edges are relaxed and its angles held, but for the monoclinic one. Values in r²SCAN, PBEsol, LDA and HSE06 are each relaxed again in that functional, on its own lattice. Gaps are between the last filled and the first empty level on four k-points that include Γ, after a search for lower electronic states. Optical permittivities and Born charges are by perturbation theory, on k-points that our DFT code refines. The ions' harmonic response, the stiffness and the Berry phases are by finite differences on the k-point (¼, ¼, ¼), and in HSE06 on those four points.", "definitions": "Permittivities are relative and at fixed strain, stiffnesses are at fixed field, and piezoelectric constants are the proper ones. All are those of one domain, with no part from moving walls, hopping defects or a change of phase. Axes 1, 2 and 3 are x, y and z, which lie along or near each cell's a, b and c. In the polar phase a is the long axis, and c points along the polarisation as counted from the fluorite structure. The tetragonal phase has a cell like the fluorite's, and its fourfold axis is that of its largest shift, which is usually a. d33f is along c, with the plane across it clamped. A mean is a third of the trace. The effective polar frequency is that at which one vibration with all the Born charges' strength would give the ions' part of the permittivity. The shifts are means along axis 3, for a field or a strain along it, and linearity is tested only there. Coordinations are Hoppe's effective ones.", "known_errors": ["Mean errors of r²SCAN+rVV10 against measurements at room temperature, with marks that were set beforehand: monoclinic and polar fluorites' static permittivity, 17% on 4 values (mark 25%); bulk yttria-stabilised zirconia's static permittivity, 21% on 4 values (mark 20%) and 44% on 1 change with doping, which misses; doped tetragonal and cubic films' static permittivity, 41% on 6 values (mark 25%), which misses; yttria-stabilised zirconia's optical permittivity, 9% on 1 value (mark 10%).", "For HfO2 and its alloys alone, the sizes were off by these amounts: static permittivity −31 to +145% (8 values).", "For ZrO2 and its alloys alone, the sizes were off by these amounts: static permittivity −11 to +27% (6 values); optical permittivity +9% (1 value).", "Laboratories differ by up to about half on these permittivities. Stiffnesses, piezoelectric constants, strained films and uncompensated vacancies weren't checked against measurements.", "Against denser k-meshes, in one or two doped cells, the semilocal permittivities, stiffnesses and e33 moved by 0.2% at most, and the shears' e by under 2%, but the one k-point splits tetragonal HfO2's two equal principal values by up to 6%.", "In 16 polar cells VASP, along our DFT code's patterns of shifts, differed on average by 2.9% in the ions' part of ε33, 3.7% in e33 and 0.6% in C33.", "In 3 doped hafnias, the standard deviation between two or three quasi-random arrangements was 0 to 2% in the monoclinic phase's mean static permittivity, 1 to 5% in the polar one's, 18 to 39% in the tetragonal one's and 7 to 43% in e33.", "In 5 doped zirconias, the standard deviation between two or three quasi-random arrangements was 0 to 1% in the monoclinic phase's mean static permittivity, 1 to 10% in the polar one's, 2 to 7% in the tetragonal one's and 3 to 32% in e33."], "doubts": ["Some of these results are doubtful; see the notes after them."], "phases": {"polar orthorhombic (Pca2₁)": {"mean_static_permittivity": {"r²SCAN+rVV10": 21.2, "r²SCAN": 21.8, "PBEsol": 22.6, "LDA": 21.7, "HSE06": 21.1}, "static_permittivity_11_22_33": {"r²SCAN+rVV10": [19.0, 21.8, 22.8], "r²SCAN": [19.5, 22.6, 23.3], "PBEsol": [20.3, 23.6, 23.9], "LDA": [19.4, 22.5, 23.2], "HSE06": [18.8, 21.7, 22.9]}, "mean_optical_permittivity": {"r²SCAN+rVV10": 4.59, "r²SCAN": 4.57, "PBEsol": 4.98, "LDA": 5.01, "HSE06": 4.29}, "e33_C_per_m2": {"r²SCAN+rVV10": -1.12, "r²SCAN": -1.05, "PBEsol": -1.06, "LDA": -1.12, "HSE06": -1.0}, "e31_C_per_m2": {"r²SCAN+rVV10": -0.81, "r²SCAN": -1.08, "PBEsol": -0.78, "LDA": -0.38, "HSE06": -1.05}, "e32_C_per_m2": {"r²SCAN+rVV10": -1.19, "r²SCAN": -1.2, "PBEsol": -1.14, "LDA": -1.11, "HSE06": -1.15}, "e15_C_per_m2": {"r²SCAN+rVV10": -0.07, "r²SCAN": -0.15, "PBEsol": -0.08, "LDA": 0.06, "HSE06": -0.16}, "e24_C_per_m2": {"r²SCAN+rVV10": 0.55, "r²SCAN": 0.53, "PBEsol": 0.59, "LDA": 0.65, "HSE06": 0.48}, "d33_pm_per_V": {"r²SCAN+rVV10": -2.0, "r²SCAN": -1.6, "PBEsol": -2.0, "LDA": -2.4, "HSE06": -1.5}, "d31_pm_per_V": {"r²SCAN+rVV10": -0.7, "r²SCAN": -1.9, "PBEsol": -0.7, "LDA": 0.8, "HSE06": -1.9}, "d32_pm_per_V": {"r²SCAN+rVV10": -2.2, "r²SCAN": -2.0, "PBEsol": -2.2, "LDA": -2.4, "HSE06": -1.8}, "d15_pm_per_V": {"r²SCAN+rVV10": -0.8, "r²SCAN": -2.2, "PBEsol": -1.1, "LDA": 0.9, "HSE06": -2.4}, "d24_pm_per_V": {"r²SCAN+rVV10": 6.7, "r²SCAN": 6.5, "PBEsol": 7.7, "LDA": 8.2, "HSE06": 5.9}, "d33f_pm_per_V": {"r²SCAN+rVV10": -2.98, "r²SCAN": -2.78, "PBEsol": -2.94, "LDA": -2.97, "HSE06": -2.63}, "C11_C22_C33_GPa": {"r²SCAN+rVV10": [364, 382, 382], "r²SCAN": [350, 379, 382], "PBEsol": [348, 367, 367], "LDA": [373, 387, 383], "HSE06": [344, 385, 387]}, "C23_C13_C12_GPa": {"r²SCAN+rVV10": [127, 114, 146], "r²SCAN": [126, 107, 137], "PBEsol": [125, 112, 141], "LDA": [134, 125, 158], "HSE06": [126, 102, 134]}, "C44_C55_C66_GPa": {"r²SCAN+rVV10": [82, 72, 107], "r²SCAN": [81, 68, 104], "PBEsol": [76, 68, 101], "LDA": [80, 73, 106], "HSE06": [81, 66, 103]}, "Hill_bulk_and_shear_moduli_GPa": {"r²SCAN+rVV10": [211, 99], "r²SCAN": [205, 97], "PBEsol": [204, 93], "LDA": [219, 98], "HSE06": [204, 97]}, "gap_eV": {"r²SCAN+rVV10": 4.27, "r²SCAN": 4.32, "PBEsol": 3.77, "LDA": 3.75, "HSE06": 5.38}, "lattice_constants_A": {"r²SCAN+rVV10": [5.237, 5.068, 5.097], "r²SCAN": [5.254, 5.08, 5.113], "PBEsol": [5.233, 5.066, 5.094], "LDA": [5.184, 5.025, 5.05], "HSE06": [5.25, 5.084, 5.113]}, "what_explains_them_in_r²SCAN+rVV10": {"volume_per_cation_site_A3": 33.83, "density_g_per_cm3": 9.734, "by_element": {"Y": {"coordination": 6.8, "bond_A": 2.286, "bader_charge_e": 2.25, "mean_born_charge_e": 3.95, "shift_against_O_pm_per_MV_per_cm": 0.85, "shift_against_O_pm_per_percent_of_strain": -1.12}, "Hf": {"coordination": 6.5, "bond_A": 2.124, "bader_charge_e": 2.72, "mean_born_charge_e": 5.13, "shift_against_O_pm_per_MV_per_cm": 0.78, "shift_against_O_pm_per_percent_of_strain": -0.82}, "O": {"coordination": 3.3, "bond_A": 2.136, "bader_charge_e": -1.37, "mean_born_charge_e": -2.57}}, "largest_shear_stress_that_the_held_shape_leaves_GPa": 1.7, "anions'_mean_polar_shift_A": 0.236, "vacancies'_and_guest_anions'_sites": [{"what": "anion vacancy", "bonded_sites": ["Hf", "Hf", "Hf"], "nearest_dopant_A": 3.4, "nearest_vacancy_A": 3.0}, {"what": "anion vacancy", "bonded_sites": ["Hf", "Hf", "Hf"], "nearest_dopant_A": 4.2, "nearest_vacancy_A": 3.0}], "effective_polar_frequency_per_cm": 298, "ions'_part_of_the_permittivity_33": {"linear": 18.2, "between fields of ±1 MV/cm": 18.2}, "with_the_ions_clamped": {"e33_C_per_m2": 0.48, "C33_GPa": 433}, "ions'_part_of_e33_C_per_m2": {"linear": -1.61, "between strains of ±0.5%": -1.61}}}, "tetragonal (P4₂/nmc)": {"mean_static_permittivity": {"r²SCAN+rVV10": 34.8, "r²SCAN": 38.0, "PBEsol": 46.7, "LDA": 29.4, "HSE06": 38.5}, "static_permittivity's_principal_values": {"r²SCAN+rVV10": [23.8, 34.3, 46.3], "r²SCAN": [24.1, 36.7, 53.1], "PBEsol": [25.3, 38.1, 76.8], "LDA": [25.2, 29.9, 33.1], "HSE06": [25.1, 36.1, 54.2]}, "mean_optical_permittivity": {"r²SCAN+rVV10": 4.64, "r²SCAN": 4.61, "PBEsol": 5.04, "LDA": 5.07, "HSE06": 4.35}, "gap_eV": {"r²SCAN+rVV10": 4.88, "r²SCAN": 4.9, "PBEsol": 4.34, "LDA": 4.36, "HSE06": 6.05}, "lattice_constants_A": {"r²SCAN+rVV10": [5.099, 5.093, 5.13], "r²SCAN": [5.112, 5.105, 5.151], "PBEsol": [5.095, 5.088, 5.125], "LDA": [5.044, 5.056, 5.061], "HSE06": [5.109, 5.102, 5.143]}, "share_of_Hf_and_Zr_with_eight_bonds_of_those_that_vacancies_allow": {"r²SCAN+rVV10": 0.81, "r²SCAN": 0.81, "PBEsol": 0.76, "LDA": 0.81, "HSE06": 0.81}, "no_value": {"r²SCAN+rVV10": "It's unstable against some strain, so nothing that rests on its stiffness is given."}, "what_explains_them_in_r²SCAN+rVV10": {"volume_per_cation_site_A3": 33.31, "density_g_per_cm3": 9.886, "by_element": {"Y": {"coordination": 7.8, "bond_A": 2.327, "bader_charge_e": 2.26, "mean_born_charge_e": 3.96, "shift_against_O_pm_per_MV_per_cm": 0.7}, "Hf": {"coordination": 6.7, "bond_A": 2.139, "bader_charge_e": 2.73, "mean_born_charge_e": 5.2, "shift_against_O_pm_per_MV_per_cm": 1.01}, "O": {"coordination": 3.5, "bond_A": 2.158, "bader_charge_e": -1.38, "mean_born_charge_e": -2.6}}, "largest_shear_stress_that_the_held_shape_leaves_GPa": 1.1, "anions'_mean_tetragonal_shift_along_a_b_c_A": [0.07, 0.06, 0.17], "vacancies'_and_guest_anions'_sites": [{"what": "anion vacancy", "bonded_sites": ["Hf", "Hf", "Hf", "Hf"], "nearest_dopant_A": 4.0, "nearest_vacancy_A": 5.7}, {"what": "anion vacancy", "bonded_sites": ["Hf", "Hf", "Hf", "Hf"], "nearest_dopant_A": 4.0, "nearest_vacancy_A": 5.7}], "effective_polar_frequency_per_cm": 222, "ions'_part_of_the_permittivity_33": {"linear": 19.6, "between fields of ±1 MV/cm": 23.7}}}, "monoclinic (P2₁/c)": {"mean_static_permittivity": {"r²SCAN+rVV10": 17.3, "r²SCAN": 17.6, "PBEsol": 18.1, "LDA": 17.3, "HSE06": 16.9}, "static_permittivity's_principal_values": {"r²SCAN+rVV10": [14.7, 18.0, 19.1], "r²SCAN": [15.0, 18.4, 19.4], "PBEsol": [15.4, 18.9, 20.0], "LDA": [14.7, 18.0, 19.2], "HSE06": [14.6, 17.6, 18.5]}, "mean_optical_permittivity": {"r²SCAN+rVV10": 4.46, "r²SCAN": 4.43, "PBEsol": 4.82, "LDA": 4.85, "HSE06": 4.15}, "Hill_bulk_and_shear_moduli_GPa": {"r²SCAN+rVV10": [193, 93]}, "gap_eV": {"r²SCAN+rVV10": 3.99, "r²SCAN": 4.08, "PBEsol": 3.61, "LDA": 3.54, "HSE06": 5.21}, "lattice_constants_A": {"r²SCAN+rVV10": [5.297, 5.137, 5.194], "r²SCAN": [5.321, 5.156, 5.201], "PBEsol": [5.302, 5.141, 5.192], "LDA": [5.251, 5.095, 5.152], "HSE06": [5.325, 5.166, 5.196]}, "what_explains_them_in_r²SCAN+rVV10": {"angles_deg": [90.0, 90.0, 98.8], "volume_per_cation_site_A3": 34.92, "density_g_per_cm3": 9.429, "by_element": {"Y": {"coordination": 6.1, "bond_A": 2.234, "bader_charge_e": 2.22, "mean_born_charge_e": 3.87, "shift_against_O_pm_per_MV_per_cm": 0.53}, "Hf": {"coordination": 6.6, "bond_A": 2.124, "bader_charge_e": 2.72, "mean_born_charge_e": 5.08, "shift_against_O_pm_per_MV_per_cm": 0.53}, "O": {"coordination": 3.4, "bond_A": 2.135, "bader_charge_e": -1.37, "mean_born_charge_e": -2.54}}, "largest_shear_stress_that_the_held_shape_leaves_GPa": 0.2, "vacancies'_and_guest_anions'_sites": [{"what": "anion vacancy", "bonded_sites": ["Hf", "Y", "Y"], "nearest_dopant_A": 2.0, "nearest_vacancy_A": 8.6}, {"what": "anion vacancy", "bonded_sites": ["Hf", "Hf", "Y"], "nearest_dopant_A": 2.1, "nearest_vacancy_A": 8.6}], "effective_polar_frequency_per_cm": 334, "ions'_part_of_the_permittivity_33": {"linear": 13.4, "between fields of ±1 MV/cm": 13.4}}}}, "changes": {"from": "HfO2 with Y on 12.5% of the cation sites and compensating vacancies on 3.12% of the O sites, stress-free", "the polar phase's mean static permittivity": {"r²SCAN+rVV10": -0.8, "r²SCAN": -0.4, "PBEsol": -1.0, "LDA": -1.0, "HSE06": -0.7, "methods_agree_on_the_sign": "yes"}, "the polar phase's e33, in C/m²": {"r²SCAN+rVV10": -0.41, "r²SCAN": -0.38, "PBEsol": -0.45, "LDA": -0.35, "HSE06": -0.42, "methods_agree_on_the_sign": "yes"}, "the polar phase's d33 with its plane clamped, in pm/V": {"r²SCAN+rVV10": -1.39, "r²SCAN": -1.17, "PBEsol": -1.64, "LDA": -1.21, "HSE06": -1.33, "methods_agree_on_the_sign": "yes"}, "the tetragonal phase's mean static permittivity": {"r²SCAN+rVV10": 1.2, "r²SCAN": 4.0, "PBEsol": 16.6, "LDA": -2.1, "HSE06": 10.3, "methods_agree_on_the_sign": "no", "note": "In at least one method the other case's tetragonal cell is far from its pure phase and is stable only as it's held."}, "the monoclinic phase's mean static permittivity": {"r²SCAN+rVV10": 0.2, "r²SCAN": 0.1, "PBEsol": 0.1, "LDA": 0.1, "HSE06": 0.1, "methods_agree_on_the_sign": "too close to tell"}}, "r²SCAN+rVV10_structure_of_the_polar_phase": {"cell_A": [[10.475, 0.0, 0.0], [0.0, 10.137, 0.0], [0.0, 0.0, 10.195]], "fractional_positions": {"Y": "0.9936 0.9961 0.9971; 0.7370 0.7597 0.4915; 0.7615 0.4914 0.7499; 0.2534 0.9973 0.2453", "Hf": "0.9901 0.9827 0.5028; 0.0168 0.7549 0.7523; 0.0139 0.7578 0.2413; 0.9833 0.4944 0.0013; 0.9812 0.4906 0.5027; 0.0092 0.2667 0.7665; 0.0208 0.2803 0.2544; 0.7664 0.9867 0.7461; 0.7461 0.9890 0.2346; 0.7331 0.7556 0.9972; 0.7649 0.4940 0.2504; 0.7321 0.2570 0.0052; 0.7343 0.2560 0.5024; 0.4834 0.9879 0.9972; 0.4781 0.9872 0.5020; 0.5184 0.7588 0.7503; 0.5095 0.7580 0.2472; 0.4848 0.4899 0.9983; 0.4875 0.4913 0.5039; 0.5184 0.2526 0.7499; 0.5194 0.2586 0.2542; 0.2658 0.9871 0.7569; 0.2365 0.7537 0.9986; 0.2341 0.7552 0.4984; 0.2681 0.4890 0.7499; 0.2710 0.4977 0.2510; 0.2389 0.2599 0.0041; 0.2486 0.2630 0.4990", "O": "0.8652 0.8555 0.8713; 0.8889 0.8531 0.6249; 0.8711 0.9023 0.3646; 0.8722 0.8487 0.1262; 0.9393 0.5912 0.8277; 0.8210 0.5763 0.5582; 0.9323 0.5929 0.3225; 0.8140 0.5857 0.0671; 0.8737 0.3444 0.8869; 0.8918 0.3433 0.6249; 0.8698 0.3513 0.3767; 0.8873 0.3614 0.1310; 0.9349 0.0892 0.7966; 0.8320 0.0928 0.5595; 0.8313 0.1068 0.0948; 0.6186 0.8990 0.8729; 0.6265 0.8993 0.6248; 0.6039 0.9022 0.3650; 0.6273 0.8888 0.1175; 0.6786 0.6687 0.8235; 0.5639 0.6540 0.5775; 0.6815 0.6643 0.3004; 0.5622 0.6577 0.0651; 0.6106 0.3815 0.8817; 0.6280 0.3833 0.6220; 0.6192 0.3955 0.3750; 0.6353 0.3917 0.1270; 0.6862 0.1542 0.8278; 0.5700 0.1518 0.5732; 0.6885 0.1590 0.3253; 0.5769 0.1467 0.0866; 0.3709 0.8510 0.8755; 0.3774 0.8547 0.6271; 0.3662 0.8516 0.3790; 0.3825 0.8549 0.1218; 0.4333 0.5840 0.8184; 0.3134 0.5823 0.5681; 0.4357 0.5896 0.3226; 0.3172 0.5855 0.0708; 0.3642 0.3506 0.8741; 0.3865 0.3529 0.6254; 0.3685 0.3594 0.3747; 0.3875 0.3524 0.1264; 0.4319 0.0867 0.8173; 0.3041 0.0936 0.5816; 0.4146 0.1119 0.3411; 0.3279 0.0946 0.0583; 0.1253 0.8827 0.8689; 0.1327 0.8989 0.6224; 0.1077 0.8789 0.3770; 0.1323 0.8771 0.1209; 0.1868 0.6532 0.8209; 0.0709 0.6516 0.5779; 0.1840 0.6577 0.3201; 0.0692 0.6532 0.0729; 0.1197 0.3953 0.8810; 0.1357 0.3633 0.6288; 0.1287 0.3977 0.3755; 0.1337 0.3947 0.1291; 0.1693 0.1496 0.8417; 0.0886 0.1475 0.4150; 0.0996 0.1464 0.1336"}}, "notes_on_the_results": {"doubts": ["In PBEsol the tetragonal cell has distorted with the cell's own period, and only 76% of the Hf and Zr that could have eight bonds keep them. That can halve its permittivity.", "In r²SCAN+rVV10 the tetragonal cell would deform if it were wholly free, so its permittivity is only that of a held cell. The other methods weren't tested for that.", "The tetragonal phase's ions don't respond linearly to fields of ±1 MV/cm in r²SCAN+rVV10, so its linear values may hold only for much smaller ones."]}, "run_times": ["one phase's search with PET-MAD, and its r²SCAN+rVV10 relaxations in our DFT code, 6 runs (94 atoms): 890 to 5,538 s each on 8 vCPUs (AMD EPYC, Intel Xeon).", "r²SCAN+rVV10 relaxations and responses to fields and strains, for 3 phases, in our DFT code (94 atoms): 3,406 s on 16 vCPUs (AMD EPYC).", "the phases relaxed again in r²SCAN, in our DFT code, with steps from PET-MAD (94 atoms): 211 s on 8 vCPUs (Intel Xeon).", "r²SCAN relaxations and responses to fields and strains, for 3 phases, in our DFT code (94 atoms): 3,790 s on 16 vCPUs (AMD EPYC).", "the phases relaxed again in PBEsol, in our DFT code, with steps from PET-MAD (94 atoms): 271 s on 8 vCPUs (Intel Xeon).", "PBEsol relaxations and responses to fields and strains, for 3 phases, in our DFT code (94 atoms): 1,338 s on 16 vCPUs (AMD EPYC).", "the phases relaxed again in LDA, in our DFT code, with steps from PET-MAD (94 atoms): 251 s on 8 vCPUs (Intel Xeon).", "LDA relaxations and responses to fields and strains, for 3 phases, in our DFT code (94 atoms): 1,638 s on 16 vCPUs (AMD EPYC).", "HSE06 relaxations and responses to fields and strains, for 3 phases, in our DFT code (94 atoms): 36,843 s on 16 vCPUs (Intel Xeon)."]}